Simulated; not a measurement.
{"layers_of": "Cp", "formula": "C5H5", "series": "Only the coverage changes.", "abbreviations": {"Cp": "cyclopentadienyl, C5H5"}, "face": "C54-TiSi₂(111)", "about": "Part of a network of reactions for the thermal atomic layer deposition of TiSi2 on itself. The slab was cut from the crystal at rev-vdW-DF2's lattice (a = 4.805, b = 8.267, c = 8.541 Å), and is 6.9 Å thick, with its lowest 42% of atoms held and Si outermost. In rev-vdW-DF2 it had the lowest surface energy of 26 endings of 9 low-index faces that aren't polar, each in its smallest cell, at chemical potentials midway between those of the film's equilibria with its two neighbouring solids. In rev-vdW-DF2's tests of this slab with Cl, CO and an adatom, a finer k-mesh than the energies' moved an energy of adsorption by up to 0.01 eV (1.1%), a wider cell (where the site was the same) by 0.006 eV (0.5%), and more held layers by 0.04 eV (3.5%), where the percentages are of those energies' mean size. The film is taken to be this form of the crystal, though it may grow in another, or be amorphous.", "method": "Plane-wave PAW DFT in our DFT code. rev-vdW-DF2 made the structures and vibrations, from starts that learned potentials proposed, and r²SCAN+rVV10, optB88-vdW and RPBE are single points on those structures. optB88-vdW is close kin to rev-vdW-DF2, so their agreement shows little. RPBE has no dispersion, so it binds large fragments too weakly, to the slab and to each other. A star marks what is adsorbed. Energies are electronic, with no zero-point energy unless they say so. PET-MAD ran with D3 dispersion. The slab is Ti32Si64, with its lowest 40 atoms held, in a cell of 1.82 nm² by 25 Å, with a dipole correction. Its k-mesh is 2×2 shifted for structures and 2×2 shifted for energies, which are extrapolated from a Gaussian smearing of 0.2 eV. Each energy had a search for lower electronic states. rev-vdW-DF2's also tested for a magnet, and the other methods have spin only where it found one. Each layer is the lowest that was found with every copy whole and touching the slab, and with no atom of the slab over about 1.8 Å from its site. It has to repeat with the cell, so an order that doesn't fit is missed. Copies may not come within bonding distance, of about 1.25 single bonds, except by metal, Si or B atoms, or as bare P. Nothing here tests a layer against breaking up, or against a compound of the film. The cell holds only a few copies, and some counts can't pack evenly in it. So where the binding jumps, and by how much, depends on the cell as well as on the ligand. ", "known_errors": ["Against 9 binding energies of H, O and small molecules on Ru, Rh and Ir, derived from measurements, the mean absolute error was 0.33 eV (29% of the mean size) in rev-vdW-DF2, 0.49 (43%) in r²SCAN+rVV10, 0.33 (29%) in optB88-vdW and 0.29 (25%) in RPBE. In rev-vdW-DF2, all of them were too strong. RPBE's error is mostly that of NH₃ and two alkanes, which it binds too weakly or not at all. In rev-vdW-DF2, 7 differences between them of over 0.2 eV (0.61 on average) were 25% off, and 100% had the right sign. So rev-vdW-DF2 missed our pass mark (0.2 eV and 25%, with differences under 50% off and 85% right in sign). Trends between faces are barely tested. No measured case had a halogen, a precursor or a large ligand, or was on Mo or a compound.", "Against the 7 densest layers seen in vacuum on Ru and Rh, the mean absolute error was 0.10 of a layer (17% of the mean size) in rev-vdW-DF2, 0.14 (23%) in r²SCAN+rVV10, 0.10 (17%) in optB88-vdW and 0.08 (14%) in RPBE. Ours end where one more molecule binds by under 30 kT, partly at assumed temperatures, and Cl's and Br's were 56% and 31% too dense in rev-vdW-DF2, though slow sticking may limit the measured ones. Against 2 measured falls of binding with coverage on Ru, the mean absolute error was 0.18 eV (41% of the mean size) in rev-vdW-DF2, 0.15 (34%) in r²SCAN+rVV10, 0.18 (40%) in optB88-vdW and 0.07 (16%) in RPBE. So rev-vdW-DF2 met our pass mark (20% in the layers, and 0.2 eV and 50% in the falls). No measured case was of a large ligand, or on Mo or a compound.", "For 42 random fragments and faces, a search twice as long from another seed differed by 0.010 eV a copy on average over 216 counts (4% of their mean change with coverage), and 0.24 at worst, where no atom of the slab had moved by over 0.8 Å. Where one had, it was 0.037 eV a copy on average over 69 counts (11% of their mean change with coverage), and 0.23 at worst.", "In 54 random cases with no spin in the narrower cells, VASP's r²SCAN+rVV10 gave the changes in a copy's mean energy with coverage within 0.011 eV of this program's on average (2.4% of their mean size), and 0.05 eV at worst."], "search": "At each count the learned potential PET-MAD began 48 to 128 relaxations, of ordered and random arrangements and of changes to the lowest. Another learned potential also ranked the lowest, with short anneals. DFT relaxed up to 5 of each count, and a lower one may exist.", "reaction": "5 CH4(g) → (Cp)* + 7.5 H2(g)", "how_to_read": "A further copy's energy is the mean for those added since the row before. Structures have z from the clean slab's highest atom, and leave out H. Distances between copies leave out H.", "clean_face_in_rev-vdW-DF2": {"sides_Å": [[13.97, 0.0], [-5.93, 13.0]], "repeats_of_its_smallest_cell": 8, "work_function_eV": 4.68, "highest_atoms_Å": "Si 1.44 2.29 -2.36; Si 5.94 3.92 -2.36; Si 0.96 7.17 -2.36; Si 10.44 5.54 -2.36; Si 5.46 8.79 -2.36; Si 0.48 12.04 -2.36; Si -4.01 10.42 -2.36; Si 10.91 0.67 -2.36; Ti 11.31 3.15 -1.77; Ti 1.84 4.78 -1.77; Ti -3.13 8.03 -1.77; Ti 6.34 6.40 -1.77; Ti 1.36 9.66 -1.77; Ti -3.61 12.91 -1.77; Ti 5.86 11.28 -1.77; Ti 6.82 1.53 -1.77; Ti 13.36 0.94 -1.00; Ti 3.89 2.56 -1.00; Ti -1.08 5.81 -1.00; Ti 8.39 4.19 -1.00; Ti 3.41 7.44 -1.00; Ti -1.56 10.69 -1.00; Ti 7.91 9.06 -1.00; Ti 2.93 12.31 -1.00; Si -0.28 3.47 -0.64; Si 4.22 5.10 -0.64; Si -0.76 8.35 -0.64; Si 8.71 6.72 -0.64; Si 3.74 9.97 -0.64; Si 4.70 0.22 -0.64; Si 8.23 11.60 -0.64; Si 9.19 1.85 -0.64; Si 1.60 2.08 0.00; Si 6.09 3.70 0.00; Si 1.12 6.96 0.00; Si 10.59 5.33 0.00; Si 5.61 8.58 0.00; Si 0.64 11.83 0.00; Si -3.86 10.21 0.00; Si 11.07 0.45 0.00"}, "layers": [{"copies": 1, "per_nm²": 0.6, "each_further_copy_eV": {"rev-vdW-DF2": 5.44, "r²SCAN+rVV10": 6.18, "optB88-vdW": 5.4, "RPBE": 6.81, "range": "1.41 eV, 24% of their mean size (0.78 eV without RPBE)", "signs": "agree"}, "in_rev-vdW-DF2": {"copies_by_their_bonds": {"C to 1 Si": 1}, "bonds_to_the_slab_Å": {"C–Si": "2.02"}, "mean_bader_charge_e": -0.55, "work_function_eV": 4.46, "largest_move_of_a_slab_atom_Å": 0.32, "structure_Å": "C 6.78 13.87 1.86; C 7.78 12.90 2.00; C 7.17 11.66 2.37; C 5.80 11.84 2.46; C 5.48 13.21 2.10"}}, {"copies": 2, "per_nm²": 1.1, "each_further_copy_eV": {"rev-vdW-DF2": 5.45, "r²SCAN+rVV10": 6.2, "optB88-vdW": 5.39, "RPBE": 6.87, "range": "1.48 eV, 25% of their mean size (0.81 eV without RPBE)", "signs": "agree"}, "mean_of_all_copies_eV": {"rev-vdW-DF2": 5.45, "r²SCAN+rVV10": 6.19, "optB88-vdW": 5.4, "RPBE": 6.84}, "in_rev-vdW-DF2": {"copies_by_their_bonds": {"C to 1 Si": 2}, "bonds_to_the_slab_Å": {"C–Si": "2.03"}, "to_the_nearest_other_copy_Å": "3.88", "mean_bader_charge_e": -0.55, "work_function_eV": 4.33, "largest_move_of_a_slab_atom_Å": 0.34, "structure_Å": "C 3.01 5.11 2.40; C 3.72 6.31 2.06; C 2.80 7.35 1.91; C 1.45 6.78 2.11; C 1.66 5.39 2.46; C 8.17 1.88 2.38; C 8.79 3.12 2.00; C 7.79 4.09 1.87; C 6.49 3.44 2.10; C 6.81 2.07 2.46"}}, {"copies": 4, "per_nm²": 2.2, "each_further_copy_eV": {"rev-vdW-DF2": 5.47, "r²SCAN+rVV10": 6.22, "optB88-vdW": 5.39, "RPBE": 6.95, "range": "1.56 eV, 26% of their mean size (0.83 eV without RPBE)", "signs": "agree"}, "mean_of_all_copies_eV": {"rev-vdW-DF2": 5.46, "r²SCAN+rVV10": 6.21, "optB88-vdW": 5.39, "RPBE": 6.89}, "in_rev-vdW-DF2": {"copies_by_their_bonds": {"C to 1 Si": 4}, "bonds_to_the_slab_Å": {"C–Si": "2.04"}, "to_the_nearest_other_copy_Å": "3.78", "mean_bader_charge_e": -0.57, "work_function_eV": 4.2, "largest_move_of_a_slab_atom_Å": 0.31, "structure_Å": "C -1.93 8.32 2.40; C -1.21 9.52 2.06; C -2.12 10.56 1.92; C -3.47 10.01 2.11; C -3.27 8.61 2.47; C 3.05 5.07 2.40; C 3.77 6.27 2.06; C 2.86 7.31 1.92; C 1.51 6.76 2.11; C 1.70 5.36 2.47; C 8.02 1.82 2.40; C 8.74 3.01 2.06; C 7.83 4.06 1.92; C 6.48 3.51 2.11; C 6.68 2.11 2.47; C -0.97 -1.43 2.40; C -0.25 -0.24 2.07; C -1.16 0.81 1.92; C -2.51 0.25 2.11; C -2.32 -1.14 2.47"}}, {"copies": 5, "per_nm²": 2.8, "each_further_copy_eV": {"rev-vdW-DF2": 6.14, "r²SCAN+rVV10": 6.95, "optB88-vdW": 5.93, "RPBE": 7.36, "range": "1.43 eV, 22% of their mean size (1.02 eV without RPBE)", "signs": "agree"}, "mean_of_all_copies_eV": {"rev-vdW-DF2": 5.59, "r²SCAN+rVV10": 6.36, "optB88-vdW": 5.5, "RPBE": 6.99}, "in_rev-vdW-DF2": {"copies_by_their_bonds": {"C to 1 Si": 5}, "bonds_to_the_slab_Å": {"C–Si": "2.01 to 2.04"}, "to_the_nearest_other_copy_Å": "3.47 to 3.77", "mean_bader_charge_e": -0.58, "work_function_eV": 4.34, "largest_move_of_a_slab_atom_Å": 0.38, "structure_Å": "C -1.92 8.48 2.41; C -1.21 9.67 2.03; C -2.13 10.70 1.85; C -3.48 10.14 2.09; C -3.26 8.77 2.49; C 3.19 5.25 2.47; C 3.77 6.49 2.04; C 2.75 7.42 1.85; C 1.47 6.74 2.11; C 1.83 5.40 2.55; C 5.74 0.86 2.85; C 7.18 1.06 2.87; C 7.44 2.36 2.52; C 6.17 3.04 2.20; C 5.13 2.03 2.49; C 7.01 11.58 2.38; C 7.73 12.78 2.05; C 6.81 13.82 1.92; C 5.46 13.26 2.12; C 5.67 11.87 2.46; C 10.70 4.38 2.09; C 12.06 4.53 2.68; C 11.98 5.30 3.80; C 10.59 5.66 4.02; C 9.82 5.11 3.04"}}, {"copies": 6, "per_nm²": 3.3, "each_further_copy_eV": {"rev-vdW-DF2": 5.82, "r²SCAN+rVV10": 6.54, "optB88-vdW": 5.75, "RPBE": 7.63, "range": "1.88 eV, 29% of their mean size (0.79 eV without RPBE)", "signs": "agree"}, "mean_of_all_copies_eV": {"rev-vdW-DF2": 5.63, "r²SCAN+rVV10": 6.39, "optB88-vdW": 5.54, "RPBE": 7.1}, "in_rev-vdW-DF2": {"copies_by_their_bonds": {"C to 1 Si": 5, "C to 1 Si and 1 Ti; H to 1 Ti": 1}, "bonds_to_the_slab_Å": {"C–Si": "1.99 to 2.08", "C–Ti": "2.64", "H–Ti": "2.05"}, "to_the_nearest_other_copy_Å": "3.26 to 3.57", "mean_bader_charge_e": -0.59, "work_function_eV": 4.22, "largest_move_of_a_slab_atom_Å": 0.33, "structure_Å": "C 8.60 2.83 1.93; C 7.73 3.93 1.81; C 6.36 3.43 2.07; C 6.51 2.03 2.43; C 7.84 1.68 2.31; C -1.74 6.08 1.75; C -0.69 5.24 2.14; C -1.23 4.13 2.85; C -2.61 4.25 2.90; C -3.01 5.43 2.16; C 0.50 8.97 2.80; C 1.32 10.04 2.52; C 0.48 11.21 2.19; C -0.90 10.74 2.39; C -0.87 9.40 2.72; C 7.72 12.67 2.07; C 6.89 13.77 1.85; C 5.50 13.33 2.09; C 5.59 11.97 2.56; C 6.91 11.57 2.51; C 5.53 8.29 2.21; C 4.42 7.41 2.64; C 4.94 6.39 3.39; C 6.37 6.57 3.51; C 6.74 7.70 2.83; C 2.37 1.65 3.57; C 2.85 1.19 2.38; C 2.95 2.34 1.44; C 2.53 3.51 2.24; C 2.18 3.08 3.49"}}, {"copies": 7, "per_nm²": 3.9, "each_further_copy_eV": {"rev-vdW-DF2": 6.08, "r²SCAN+rVV10": 6.85, "optB88-vdW": 5.9, "RPBE": 7.68, "range": "1.78 eV, 27% of their mean size (0.95 eV without RPBE)", "signs": "agree"}, "mean_of_all_copies_eV": {"rev-vdW-DF2": 5.7, "r²SCAN+rVV10": 6.45, "optB88-vdW": 5.59, "RPBE": 7.18}, "in_rev-vdW-DF2": {"copies_by_their_bonds": {"C to 1 Si": 6, "C to 1 Si and 1 Ti; H to 1 Ti": 1}, "bonds_to_the_slab_Å": {"C–Si": "1.98 to 2.06", "C–Ti": "2.61", "H–Ti": "2.01"}, "to_the_nearest_other_copy_Å": "3.27 to 3.57", "mean_bader_charge_e": -0.6, "work_function_eV": 4.3, "largest_move_of_a_slab_atom_Å": 0.41, "structure_Å": "C -2.49 9.22 2.31; C -2.88 9.63 3.55; C -3.09 11.06 3.54; C -2.83 11.54 2.29; C -2.46 10.41 1.42; C 13.50 -0.92 2.72; C 13.92 0.28 2.07; C 12.79 1.04 1.75; C 11.59 0.26 2.14; C 12.12 -0.93 2.78; C 3.10 11.09 1.96; C 2.32 9.97 2.36; C 1.00 10.37 2.46; C 0.89 11.75 2.05; C 2.27 12.20 1.78; C 10.93 5.80 3.15; C 10.25 4.87 2.23; C 10.85 3.56 2.51; C 11.85 3.72 3.44; C 11.89 5.11 3.84; C 5.26 1.57 3.42; C 6.69 1.73 3.60; C 7.12 2.82 2.91; C 5.96 3.43 2.22; C 4.81 2.59 2.62; C 5.94 7.18 2.66; C 7.25 6.77 2.71; C 8.09 7.81 2.19; C 7.28 8.89 1.83; C 5.89 8.50 2.07; C 0.78 6.92 3.09; C 0.73 5.84 2.08; C 1.86 4.97 2.42; C 2.56 5.52 3.46; C 1.88 6.74 3.88"}}, {"copies": 8, "per_nm²": 4.4, "each_further_copy_eV": {"rev-vdW-DF2": 6.52, "r²SCAN+rVV10": 7.33, "optB88-vdW": 6.22, "RPBE": 7.79, "range": "1.57 eV, 23% of their mean size (1.11 eV without RPBE)", "signs": "agree"}, "mean_of_all_copies_eV": {"rev-vdW-DF2": 5.8, "r²SCAN+rVV10": 6.56, "optB88-vdW": 5.67, "RPBE": 7.26}, "in_rev-vdW-DF2": {"copies_by_their_bonds": {"C to 1 Si": 8}, "bonds_to_the_slab_Å": {"C–Si": "1.99 to 2.00"}, "to_the_nearest_other_copy_Å": "3.22 to 3.39", "mean_bader_charge_e": -0.61, "work_function_eV": 4.47, "largest_move_of_a_slab_atom_Å": 0.45, "structure_Å": "C 10.08 5.48 2.94; C 10.17 4.28 2.08; C 11.40 3.58 2.53; C 11.99 4.34 3.51; C 11.18 5.51 3.76; C 5.00 8.51 3.04; C 5.32 7.44 2.08; C 6.62 6.90 2.54; C 7.04 7.65 3.61; C 6.04 8.64 3.92; C 4.79 3.88 2.46; C 5.09 2.74 1.58; C 6.18 2.01 2.25; C 6.53 2.72 3.38; C 5.67 3.86 3.51; C -4.68 10.51 2.80; C -4.41 9.30 2.01; C -3.16 8.74 2.57; C -2.71 9.59 3.54; C -3.65 10.68 3.69; C 0.11 7.06 2.56; C 0.17 5.88 1.67; C 1.16 4.99 2.28; C 1.67 5.61 3.40; C 1.03 6.88 3.56; C 0.22 0.76 2.48; C 1.63 0.86 2.05; C 2.29 1.62 3.14; C 1.34 1.98 4.06; C 0.06 1.46 3.65; C -0.09 11.85 2.96; C 0.21 10.74 2.03; C 1.46 10.15 2.56; C 1.87 10.89 3.64; C 0.91 11.94 3.89; C 3.71 13.58 2.50; C 4.03 12.47 1.58; C 5.05 11.68 2.30; C 5.33 12.30 3.49; C 4.49 13.47 3.61"}}, {"copies": 9, "per_nm²": 5.0, "each_further_copy_eV": {"rev-vdW-DF2": 7.42, "r²SCAN+rVV10": 8.15, "optB88-vdW": 7.29, "RPBE": 9.63, "range": "2.34 eV, 29% of their mean size (0.86 eV without RPBE)", "signs": "agree"}, "mean_of_all_copies_eV": {"rev-vdW-DF2": 5.98, "r²SCAN+rVV10": 6.74, "optB88-vdW": 5.85, "RPBE": 7.52}, "in_rev-vdW-DF2": {"copies_by_their_bonds": {"C to 1 Si": 6, "C to 1 Si and 1 Ti; H to 1 Ti": 1, "C to 1 Si; H to 1 Ti": 1, "C to 1 Si and 1 Ti": 1}, "bonds_to_the_slab_Å": {"C–Si": "1.95 to 2.02", "C–Ti": "2.66", "H–Ti": "2.09 to 2.10"}, "to_the_nearest_other_copy_Å": "3.07 to 3.31", "mean_bader_charge_e": -0.62, "work_function_eV": 4.25, "largest_move_of_a_slab_atom_Å": 0.66, "structure_Å": "C 10.70 1.44 4.06; C 10.03 1.11 2.92; C 10.83 0.11 2.17; C 12.06 -0.06 2.98; C 11.97 0.73 4.09; C 0.41 7.49 3.07; C 1.19 6.60 2.17; C 0.87 5.23 2.64; C 0.04 5.32 3.72; C -0.24 6.71 3.99; C 6.92 2.27 2.09; C 7.41 3.52 1.44; C 7.40 4.52 2.53; C 6.94 3.93 3.67; C 6.63 2.55 3.39; C -2.56 9.87 2.89; C -3.87 9.78 2.19; C -4.74 10.68 2.97; C -4.03 11.25 3.98; C -2.66 10.75 3.92; C 7.41 7.94 2.35; C 6.80 8.93 1.44; C 5.92 9.74 2.33; C 6.00 9.24 3.60; C 6.93 8.14 3.61; C 4.24 6.62 2.71; C 4.40 5.36 1.92; C 3.95 4.31 2.86; C 3.67 4.87 4.07; C 3.88 6.30 3.99; C 3.06 1.33 3.83; C 2.97 0.77 2.59; C 1.63 1.08 2.04; C 0.97 1.88 3.09; C 1.83 2.02 4.14; C 11.80 5.45 1.44; C 11.35 4.28 2.23; C 10.54 4.75 3.24; C 10.47 6.18 3.17; C 11.22 6.61 2.11; C 0.53 12.07 3.08; C 0.73 10.98 2.10; C 2.05 10.40 2.45; C 2.57 11.11 3.50; C 1.63 12.14 3.89"}}, {"copies": 10, "per_nm²": 5.5, "mean_of_all_copies_eV": {"rev-vdW-DF2": 6.18, "r²SCAN+rVV10": 6.94, "optB88-vdW": 6.04, "RPBE": 7.81}, "in_rev-vdW-DF2": {"copies_by_their_bonds": {"C to 1 Si": 8, "C to 1 Si; C to 1 Ti": 1, "C to 1 Si; H to 1 Ti": 1}, "bonds_to_the_slab_Å": {"C–Si": "1.95 to 2.04", "C–Ti": "2.57", "H–Ti": "2.06"}, "to_the_nearest_other_copy_Å": "3.05 to 3.20", "mean_bader_charge_e": -0.6, "work_function_eV": 4.3, "largest_move_of_a_slab_atom_Å": 1.2, "structure_Å": "C 0.02 8.64 2.23; C 0.98 9.62 2.35; C 0.42 10.89 1.96; C -0.99 10.61 1.62; C -1.19 9.23 1.75; C -4.16 10.79 2.23; C -5.58 10.61 2.60; C -5.68 10.13 3.87; C -4.35 10.01 4.41; C -3.44 10.39 3.47; C 5.48 12.23 3.33; C 4.90 12.39 1.97; C 3.44 12.27 2.22; C 3.21 12.08 3.55; C 4.48 12.05 4.24; C 12.02 2.36 3.59; C 11.20 2.45 2.35; C 9.80 2.42 2.88; C 9.83 2.25 4.23; C 11.21 2.23 4.67; C 2.27 6.22 2.87; C 1.40 5.57 1.87; C 0.15 5.26 2.60; C 0.27 5.71 3.89; C 1.58 6.30 4.06; C 10.96 5.37 3.35; C 10.87 6.28 2.18; C 9.80 7.24 2.55; C 9.34 6.91 3.79; C 10.05 5.76 4.29; C 6.28 7.52 2.89; C 5.79 8.64 2.05; C 4.59 9.14 2.76; C 4.43 8.41 3.90; C 5.47 7.40 3.98; C 6.69 3.95 4.14; C 5.25 3.75 4.03; C 4.86 4.09 2.77; C 6.04 4.54 2.01; C 7.17 4.40 2.95; C 1.08 2.11 2.22; C 0.62 0.78 2.69; C 1.05 0.57 3.96; C 1.78 1.74 4.40; C 1.83 2.65 3.38; C 4.03 0.61 2.36; C 4.83 1.18 1.24; C 6.19 1.32 1.82; C 6.17 0.90 3.11; C 4.83 0.46 3.45"}}, {"copies": 12, "per_nm²": 6.6, "mean_of_all_copies_eV": {"rev-vdW-DF2": 6.93, "r²SCAN+rVV10": 7.7, "optB88-vdW": 6.84, "RPBE": 8.78}, "in_rev-vdW-DF2": {"copies_by_their_bonds": {"C to 1 Si": 8, "C to 1 Si and 1 Ti; H to 1 Ti": 4}, "bonds_to_the_slab_Å": {"C–Si": "1.92 to 2.01", "C–Ti": "2.56", "H–Ti": "1.99"}, "to_the_nearest_other_copy_Å": "2.60 to 2.87", "mean_bader_charge_e": -0.62, "work_function_eV": 4.02, "largest_move_of_a_slab_atom_Å": 0.26, "structure_Å": "C 6.38 9.43 3.01; C 5.47 8.84 2.01; C 4.60 7.95 2.76; C 4.85 8.11 4.10; C 5.94 9.04 4.25; C 1.40 12.68 3.01; C 0.50 12.10 2.01; C -0.38 11.21 2.76; C -0.13 11.36 4.09; C 0.97 12.29 4.25; C 2.36 2.93 3.01; C 1.46 2.34 2.01; C 0.58 1.46 2.76; C 0.83 1.61 4.10; C 1.93 2.54 4.25; C 11.35 6.18 3.01; C 10.45 5.60 2.01; C 9.58 4.71 2.76; C 9.83 4.86 4.10; C 10.92 5.79 4.25; C 5.03 1.41 2.29; C 4.11 1.13 1.16; C 3.06 0.31 1.81; C 3.32 0.21 3.15; C 4.48 0.97 3.46; C 0.05 4.66 2.29; C -0.87 4.38 1.16; C -1.91 3.56 1.81; C -1.66 3.46 3.15; C -0.49 4.22 3.46; C 9.05 7.91 2.29; C 8.12 7.63 1.16; C 7.08 6.81 1.81; C 7.34 6.71 3.15; C 8.50 7.47 3.46; C 4.07 11.16 2.29; C 3.15 10.88 1.16; C 2.10 10.06 1.81; C 2.36 9.96 3.15; C 3.53 10.72 3.46; C 11.02 9.73 3.31; C 10.41 10.51 2.19; C 9.19 11.08 2.81; C 9.15 10.76 4.13; C 10.29 9.93 4.44; C 11.98 -0.02 3.31; C 11.37 0.76 2.19; C 10.15 1.33 2.81; C 10.11 1.00 4.13; C 11.25 0.17 4.44; C 7.00 3.23 3.30; C 6.39 4.01 2.19; C 5.18 4.58 2.81; C 5.13 4.25 4.13; C 6.27 3.42 4.44; C 2.03 6.48 3.31; C 1.42 7.26 2.19; C 0.20 7.83 2.81; C 0.16 7.51 4.13; C 1.30 6.67 4.44"}}], "denser_layers": "The search stopped once further copies bound over 3.5 eV more weakly than a lone one on PET-MAD. Beyond 10 in the cell further copies bind over 3.5 eV more weakly than a lone one in rev-vdW-DF2, so those rows are forced packings. A real layer may saturate well before that, or take up more by rebuilding the face further.", "lower_structures": ["In rev-vdW-DF2, with 10 in the cell, a start in which one of the slab's atoms left its site ended 0.16 eV a cell lower, so that layer is at best metastable."], "doubts": ["Some of these results are doubtful; see the notes after them."], "notes_on_the_results": {"doubts": ["With 10 in the cell, atoms of the slab move by up to 1.2 Å, which the listed structures don't show. So those energies include a lifting of atoms or a rebuilding of the face, which wasn't searched for itself. They can lie several eV a cell above the lowest, so no further copy's energy is listed between such a row and the next."]}, "run_times": ["a search for a fragment's layers with the learned potential PET-MAD (216 atoms): 9,488 s on 16 vCPUs (AMD EPYC).", "anneals by molecular dynamics, and relaxations with a learned potential, and not DFT, 10 runs (106 to 216 atoms): 96 to 124 s each on one shared H100.", "relaxations with a learned potential, and not DFT, 10 runs (106 to 216 atoms): 1 to 5 s each on one shared H100.", "rev-vdW-DF2 relaxation of a slab in our DFT code, 41 runs (96 to 216 atoms): 48 to 896 s each on 16 vCPUs (AMD EPYC, Intel Xeon).", "rev-vdW-DF2 single point on a slab in our DFT code, with a search for lower electronic states, 12 runs (96 to 216 atoms): 31 to 496 s each on 16 vCPUs (AMD EPYC, Intel Xeon).", "r²SCAN+rVV10 single point on a slab in our DFT code, with a search for lower electronic states, 11 runs (96 to 216 atoms): 117 to 222 s each on 16 vCPUs (AMD EPYC).", "optB88-vdW single point on a slab in our DFT code, with a search for lower electronic states, 11 runs (96 to 216 atoms): 30 to 73 s each on 16 vCPUs (AMD EPYC).", "RPBE single point on a slab in our DFT code, with a search for lower electronic states, 11 runs (96 to 216 atoms): 22 to 53 s each on 16 vCPUs (AMD EPYC)."]}